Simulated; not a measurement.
{"formula": "AgInSnSe4", "space_group": "I-4", "property": "orbital make-up of the electronic states", "method": {"name": "r²SCAN+rVV10, with Löwdin's projections of the states", "program": "our DFT code", "known_error": "In our tests on 61 crystals, our DFT code and VASP agreed within 0.05 eV on a centre and 1 point on a share nine times in ten, but another choice of orbitals often changes a share by 10 to 60% of itself, and typically moves a centre by 0.1 eV, or by 0.3 for an early metal's d and 0.7 for a metal's p."}, "notes": ["Our DFT code projects the states on free atoms' orbitals, made orthogonal by Löwdin's method, and our own script averages over energy, so counts and shares are approximate.", "A shell's centre is the mean energy of the middle 80% of its filled states, over all its element's atoms, and its marks are the means around their 10% and 90% points. Its count includes its share of the bonds, so a formally empty shell has one too.", "Energies are from the valence-band top, and states are counted down to −12 eV, or −17 for In 5s, In 5p, Sn 5s, Sn 5p and Se 4p. A shell may have gaps between its marks, so its centre is a mean and needn't be a level. Weight in a distant band can pull a mark far out, and the centre too.", "The shares of the highest filled and the lowest empty state are means over any states that are degenerate with them. Those within 0.3 eV can differ, since a flatter band nearby can outweigh that state.", "The rest of the states lies in shells that aren't named, such as most elements' outer s, or in no orbital, as between the atoms. Most metals' empty p shells aren't projected on, so their neighbours' counts and shares take in part of that weight.", "These states are calculated without spin–orbit coupling, which would split In 5p, Se 4p and Sn 5p.", "The remaining notes are on the crystal's structure and ground state.", "r²SCAN+rVV10 puts Cu's and Ag's filled d levels too high, so such a compound's gap is typically 0.6 to 1.1 eV too narrow, and can close."], "structure": {"cell": {"a": 5.866, "c": 11.311}, "sites": [["Ag", "2a", 0, 0, 0], ["In", "2c", 0, 0.5, 0.25], ["Sn", "2b", 0, 0, 0.5], ["Se", "8g", 0.218, 0.2672, 0.6374]], "relaxed_in": "r²SCAN+rVV10", "starting_structure": "a calculated one from the Materials Project"}, "values": {"filled_shells": {"Ag 4d": {"electrons_per_atom": 9.8, "centre_eV": -2.97, "lower_mark_eV": -3.9, "upper_mark_eV": -1.1}, "In 5s": {"electrons_per_atom": 1.0, "centre_eV": -6.01, "lower_mark_eV": -12.5, "upper_mark_eV": -3.5}, "In 5p": {"electrons_per_atom": 1.6, "centre_eV": null, "lower_mark_eV": null, "upper_mark_eV": -1.4}, "Sn 5s": {"electrons_per_atom": 1.3, "centre_eV": -7.91, "lower_mark_eV": -13.3, "upper_mark_eV": -5.4}, "Sn 5p": {"electrons_per_atom": 2.0, "centre_eV": null, "lower_mark_eV": null, "upper_mark_eV": -1.7}, "Se 4p": {"electrons_per_atom": 4.5, "centre_eV": -2.39, "lower_mark_eV": -5.1, "upper_mark_eV": -0.5}}, "shares_within_0.3_eV_of_the_valence_band_top_percent": {"Se 4p": 79, "Ag 4d": 15, "Sn 5p": 1, "In 5p": 1, "the rest": 3}, "shares_within_0.3_eV_of_the_conduction_band_bottom_percent": {"Se 4p": 42, "Sn 5s": 14, "In 5s": 14, "Ag 4d": 1, "the rest": 28}, "shares_of_the_highest_filled_state_percent": {"Se 4p": 82, "Ag 4d": 14, "Sn 5p": 1, "the rest": 3}, "shares_of_the_lowest_empty_state_percent": {"Se 4p": 36, "In 5s": 16, "Sn 5s": 15, "Ag 4d": 1, "the rest": 33}}, "ground_state": {"method": "r²SCAN+rVV10", "program": "our DFT code", "energy_above_hull_meV_per_atom": 6, "magnetic_order": "none"}, "notes_on_the_results": {"notes": ["Part of In 5p lies far down, among the s bands, which pull its lower mark down to −12.9 eV, and can pull its centre too, which comes out at −5.17 eV, so neither is given as a value.", "Part of Sn 5p lies far down, among the s bands, which pull its lower mark down to −12.6 eV, and can pull its centre too, which comes out at −4.92 eV, so neither is given as a value."]}, "run_times": {"this_property": ["Our DFT code, r²SCAN+rVV10 single point with density of states (7 atoms, 5×5×5 k-mesh, 11×11×11 k-mesh for the density of states): 26 s on 16 vCPUs (AMD EPYC)."]}}